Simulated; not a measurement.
{"formula": "SrNi2TeO6", "space_group": "R3", "property": "altermagnetism and spin splitting", "method": {"name": "r²SCAN+U (U = 2.4 eV on Ni)", "program": "dft", "known_error": "Its classing of a given order agreed with a second analysis for all 137 antiferromagnets in our tests, so it is as sure as the calculated order and structure."}, "notes": ["The values leave out spin–orbit coupling.", "The remaining notes are on the crystal's structure and ground state.", "In our tests on oxides of divalent Mn or Ni, the gap in r²SCAN with a U was mostly too narrow, by up to 1.8 eV.", "r²SCAN+U can choose the wrong magnetic order, or give one to a crystal that really has none."], "values": {"is_altermagnet": false, "largest_spin_moment_within_a_sphere_μB": 1.7}, "structure": {"cell": {"a": 5.36, "c": 14.193}, "sites": [["Sr", "3a", 0, 0, 0], ["Ni", "3a", 0, 0, 0.2545], ["Ni", "3a", 0, 0, 0.4566], ["Te", "3a", 0, 0, 0.7701], ["O", "9b", 0.0042, 0.5627, 0.0283], ["O", "9b", 0.0188, 0.3865, 0.5157]], "relaxed_in": "r²SCAN+U (U = 2.4 eV on Ni)", "starting_structure": "a calculated one from the Open Quantum Materials Database"}, "ground_state": {"method": "r²SCAN+U", "program": "dft", "energy_above_hull_meV_per_atom": 81, "magnetic_order": "antiferromagnetic"}, "notes_on_the_results": {"notes": ["In the calculated order, spins are parallel out to 2.87 Å, and opposed in all of the Ni1–Ni2 pairs at 3.61 Å. An element's sites are numbered as they come in the structure. The real crystal's pattern can be another.", "It isn't an altermagnet, since a translation takes one spin's atoms to the other's, which makes the two spins' bands the same at every k-point. None of the orders that were searched is one.", "The remaining notes are on the crystal's structure and ground state.", "The crystal lies 81 meV per atom above another structure of this formula, one from our own calculations in space group C2/m."]}}